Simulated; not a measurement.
{"formula": "CsCl", "space_group": "Pm-3m", "property": "the electronic permittivity and Born charges in a chosen functional, on the same structure", "method": {"name": "the electrons' response, starting from the crystal as relaxed in r²SCAN+rVV10", "program": "our DFT code", "settings": {"functional": "pbesol"}, "run_in": "PBEsol", "as_run": ["Our DFT code calculated the response to a field by perturbation theory in PBEsol, on the structure from r²SCAN+rVV10."], "by_quantity": ["birefringence: PBEsol, on the structure from r²SCAN+rVV10, of the electrons alone, at long wavelengths; in size", "electronic permittivity: PBEsol, on the structure from r²SCAN+rVV10", "refractive index: PBEsol, on the structure from r²SCAN+rVV10, of the electrons alone, at long wavelengths"], "in_general": "Perturbation theory in the chosen functional, with no U, gives the electrons' response to a uniform field, with local fields and exchange and correlation. The structure and magnetic order stay the ground state's, so a difference between functionals is the electrons' alone. Against about 20 crystals' measurements, the mean permittivity in PBEsol was typically 10% high, in r²SCAN 4% high and in HSE06 2% off, more at narrow gaps. Our DFT code, or in a repeat VASP, gives the permittivity and the Born charges, and our own scripts impose the crystal's symmetry and the charges' sum rule, and take square roots for the indices."}, "notes": ["Our DFT code calculated the response to a field by perturbation theory in PBEsol, on the structure from r²SCAN+rVV10."], "structure": {"cell": {"a": 4.085}, "sites": [["Cs", "1a", 0, 0, 0], ["Cl", "1b", 0.5, 0.5, 0.5]], "relaxed_in": "r²SCAN+rVV10", "starting_structure": "a measured one from the Crystallography Open Database"}, "values": {"electronic_permittivity_in_PBEsol": 2.95, "refractive_index_in_PBEsol": 1.719, "birefringence_in_PBEsol": 0}, "notes_on_the_results": {"notes": ["Electronic permittivity ε∞, with the ions held: 2.95. Well below the gap and above the vibrations, the mean gives a refractive index of 1.719.", "Born charges in e, as means over directions: Cs +1.34, Cl −1.34."]}, "run_times": {"this_calculation": ["Our DFT code, PBEsol single point (2 atoms, 128 k-points): 1 s on 4 vCPUs (Intel Xeon).", "Our DFT code, PBEsol DFPT permittivity and Born charges with their ground state (2 atoms, 128 k-points, 128-point k-mesh for the field's response in a reduced basis): 24 s on 4 vCPUs (Intel Xeon).", "Together these used 1.7 vCPU-minutes."]}}